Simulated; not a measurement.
{"formula": "Pb2(C2O4)Cl2", "space_group": "C2/m", "property": "large polarons", "method": {"name": "r²SCAN, by Fröhlich's model and Feynman's solution of it, from the band masses, the Born charges and the vibrations at Γ", "program": "dft", "known_error": "In our tests on six simple semiconductors and halides, the electrons' coupling lay within 20% of the value that follows from measurements in five (listed by Devreese, arXiv:cond-mat/0004497) and was half of it in CuCl (whose measured phonon we took from memory), and holes, edges of d or f bands and compounds of Pb, Bi or Po weren't tested."}, "notes": ["Spin–orbit coupling is left out. Where an edge is made of the levels of Pb, other than s levels, it can change that carrier's mass severalfold, and the other values change with the mass.", "Masses are in electron masses, at the polar phonons' energy from each band edge, and α is the Fröhlich coupling. The model leaves out short-range forces, which can trap a carrier whatever its α.", "Here k is in the reciprocal vectors of the cell that is given.", "The remaining notes are on the crystal's structure and ground state.", "The gap in r²SCAN is typically 20 to 30% too narrow, by our tests."], "caution": "Some of these results are doubtful; see the notes after them.", "values": {"electron_frohlich_coupling": 9.02, "electron_polaron_binding_meV": null, "electron_polaron_mass_m_e": null, "hole_frohlich_coupling": 6.94, "hole_polaron_binding_meV": null, "hole_polaron_mass_m_e": null, "mean_longitudinal_polar_phonon_meV": 27}, "structure": {"cell": {"a": 5.933, "b": 5.902, "c": 9.474, "beta": 95.64}, "sites": [["Pb", "4i", 0.2332, 0, 0.2758], ["C", "4g", 0, 0.3686, 0], ["O", "8j", 0.057, 0.2708, 0.8914], ["Cl", "4i", 0.2718, 0, 0.6164]], "relaxed_in": "r²SCAN", "starting_structure": "a calculated one from the Materials Project"}, "ground_state": {"method": "r²SCAN", "program": "dft", "energy_above_hull_meV_per_atom": 49, "magnetic_order": "none"}, "notes_on_the_results": {"notes": ["ε∞ is 4.23 and ε₀ is 31.6, and 1/ε∞ − 1/ε₀, as a mean over directions, is 0.204. The longitudinal polar modes that screen most lie between 22 and 46 meV.", "Electrons, at a point near k = (0.17, 0, −0.44): the conductivity mass is 2.8, and α uses ⟨√m⟩² = 3.8. Summed over the polar modes, α is 9.02, and with a mean phonon of 28 meV the length √(ħ/2mω) is 6.0 Å. The polaron is bound by 321 meV, and its mass is 860. With the band's anisotropy, the coupling is taken to add to the polaron's mass as α = 12.19 would in a round band. By direction and band, the masses run from about 1.4 to 30 or more, so one mass stands for them only roughly. The polaron's binding and mass count as no value, since so strongly coupled a carrier may well trap itself and hop, which a large polaron's model doesn't describe.", "Holes, at a point near k = (0.56, 0.41, 0.19): the conductivity mass is 1.9, and α uses ⟨√m⟩² = 2.2. Summed over the polar modes, α is 6.94, and with a mean phonon of 28 meV the length √(ħ/2mω) is 7.9 Å. The polaron is bound by 222 meV, and its mass is 67. With the band's anisotropy, the coupling is taken to add to the polaron's mass as α = 8.14 would in a round band. By direction and band, the masses run from about 1.0 to 5.2 or more, so one mass stands for them only roughly. The polaron's binding and mass count as no value, since so strongly coupled a carrier may well trap itself and hop, which a large polaron's model doesn't describe."]}, "run_times": {"this_property": ["r²SCAN DFPT Γ-point phonons, permittivity and Born charges with their ground state (10 atoms, 64 k-points, further k-points of its own for the field's response): 20 s on 16 vCPUs (AMD EPYC).", "r²SCAN single point with band energies, 2 runs (10 atoms, 64 k-points): 6 s (bands at 197 k-points) and 8 s (bands at 393 k-points) on 16 vCPUs (AMD EPYC).", "r²SCAN single point with band energies, 2 runs (10 atoms, 64 k-points, bands at 1 k-point): 6 to 7 s each on 4 vCPUs (AMD EPYC).", "Together these used 9.9 vCPU-minutes."]}}